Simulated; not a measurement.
{"fragment": "Si2H6", "formula": "Si2H6", "face": "tetragonal MoSi₂(110)", "about": "Part of a network of reactions for the thermal atomic layer deposition of MoSi2 on itself. The slab was cut from the crystal at rev-vdW-DF2's lattice (a = 3.215, c = 7.867 Å), and is 6.8 Å thick, with its lowest 50% of atoms held and Mo and Si outermost. In rev-vdW-DF2 its surface energy is 8% above that of the lowest face that was tried, (112), at chemical potentials midway between those of the film's equilibria with its two neighbouring solids. In rev-vdW-DF2's tests of this slab with Cl, CO and an adatom, a finer k-mesh than the energies' moved an energy of adsorption by up to 0.005 eV (0.2%), a wider cell (where the site was the same) by 0.007 eV (0.3%), and more held layers by 0.04 eV (2.1%), where the percentages are of those energies' mean size. The film is taken to be this form of the crystal, though it may grow in another, or be amorphous.", "method": "Plane-wave PAW DFT. rev-vdW-DF2 made the structures and vibrations, from starts that learned potentials proposed, and r²SCAN+rVV10, optB88-vdW and RPBE are single points on those structures. optB88-vdW is close kin to rev-vdW-DF2, so their agreement shows little, and RPBE has no dispersion, so it binds large fragments too weakly. A star marks what is adsorbed. Each fragment is alone in its cell on a clean face, where a film that grows is crowded and rough. Energies are electronic, with no zero-point energy unless they say so. The slab is Mo28Si56, with its lowest 42 atoms held, in a cell of 1.25 nm² by 22.5 Å, with a dipole correction. Its k-mesh is 2×2 shifted for structures and 3×3 for energies, which are extrapolated from a Gaussian smearing of 0.2 eV. Each energy had a search for lower electronic states. rev-vdW-DF2's also tested for a magnet, and the other methods have spin only where it found one. Free molecules and solids were relaxed in rev-vdW-DF2 too, in cells and meshes of their own, and each method has one cutoff for them and the slab. Atoms count as bonded within 1.22 times the sum of their covalent radii plus 0.1 Å, and hollows of different stacking aren't told apart. Wavenumbers are with the slab held still, so by the reduced mass the stretch of a bond to one of its atoms is too low, by up to about half where that atom is much the lighter.", "search": "The learned potential PET-MAD relaxed 40 starts, which were made by bringing the free molecule down onto the face, and as that could put its centre on the slab, 24 more that were docked. It then tried 16 changes to the lowest. Another learned potential relaxed 96 more starts. DFT relaxed 5 of the proposed structures.", "known_errors": ["Against 9 binding energies of H, O and small molecules on Ru, Rh and Ir, derived from measurements, the mean absolute error was 0.33 eV (29% of the mean size) in rev-vdW-DF2, 0.49 (43%) in r²SCAN+rVV10, 0.33 (29%) in optB88-vdW and 0.29 (25%) in RPBE. In rev-vdW-DF2, all of them were too strong. RPBE's error is mostly that of NH₃ and two alkanes, which it binds too weakly or not at all. In rev-vdW-DF2, 7 differences between them of over 0.2 eV (0.61 on average) were 25% off, and 100% had the right sign. So rev-vdW-DF2 missed our pass mark (0.2 eV and 25%, with differences under 50% off and 85% right in sign). Trends between faces are barely tested. No measured case had a halogen, a precursor or a large ligand, or was on Mo or a compound.", "A random 75 early fragments were searched again, about three times as hard and from another seed. In rev-vdW-DF2 that found a state over 0.1 eV lower (3% of a mean formation energy) in 6 of them, by at most 0.8 eV. The larger ones among them had had about 50 to 65 starts on PET-MAD, where later ones have 112."], "first_starts_that_became_something_else_on_PET-MAD": {"SiH3SiH2* + H*": 8, "SiH3SiH* + 2 H*": 1}, "adsorption_energy_eV": {"reaction": "Si2H6(g) → Si2H6*", "rev-vdW-DF2": -2.16, "r²SCAN+rVV10": -2.31, "optB88-vdW": -1.92, "RPBE": -1.16, "range": "1.15 eV, 61% of their mean size (0.39 eV without RPBE)", "signs": "agree"}, "formation_energy_eV": {"reaction": "2 SiH4(g) → Si2H6* + H2(g)", "rev-vdW-DF2": -2.05, "r²SCAN+rVV10": -2.19, "optB88-vdW": -1.79, "RPBE": -1.04, "range": "1.15 eV, 65% of their mean size (0.40 eV without RPBE)", "signs": "agree"}, "desorption": {"about": "Whole, by detailed balance with an ideal gas, assuming that every collision sticks with no barrier, on 15 sites a nm². It may react sooner. The adsorbate's atoms vibrate harmonically on a rigid slab, with imaginary modes and those under 50 cm⁻¹ raised to that, which understates the entropy of what is loosely bound.", "°C": [200, 300, 400], "rev-vdW-DF2_zero_point_change_on_adsorbing_eV": -0.01, "free_energy_of_adsorption_at_10_Pa_eV": {"rev-vdW-DF2": [-0.89, -0.63, -0.36], "r²SCAN+rVV10": [-1.04, -0.78, -0.52], "optB88-vdW": [-0.65, -0.39, -0.12], "RPBE": [0.11, 0.37, 0.64]}, "log10_rate_constant_per_s": {"rev-vdW-DF2": [-5.5, -1.5, 1.2], "r²SCAN+rVV10": [-7.1, -2.9, 0.1], "optB88-vdW": [-2.9, 0.6, 3.0], "RPBE": [5.2, 7.3, 8.7], "range": [12.3, 10.2, 8.6], "range_without_RPBE": [4.2, 3.5, 2.9]}}, "in_rev-vdW-DF2": {"bonded": "Si to 1 Mo and 1 Si (×2); H to 1 Mo (×2)", "bonds_to_the_slab_Å": {"Si1–Si(s)": [2.5], "Si1–Mo(s)": [2.53], "H4–Mo(s)": [1.8], "Si5–Si(s)": [2.5], "Si5–Mo(s)": [2.52], "H7–Mo(s)": [1.8]}, "own_bonds_Å": {"Si1–H2": 1.5, "Si1–H3": 1.5, "Si1–H4": 1.76, "Si1–Si5": 2.69, "Si5–H6": 1.5, "Si5–H7": 1.77, "Si5–H8": 1.5}, "bader_charge_e": -0.47, "bader_charges_e": {"Si1": 1.49, "H2": -0.63, "H3": -0.65, "H4": -0.45, "Si5": 1.49, "H6": -0.63, "H7": -0.44, "H8": -0.65}, "work_function_eV": {"clean": 4.45, "with_it": 4.55}, "d_band_centre_of_the_bonded_atoms_when_clean_eV": -0.11, "largest_move_of_a_slab_atom_Å": 0.22, "wavenumbers_cm-1": "80 107 152 249 272 278 374 397 410 454 623 633 649 694 881 892 903 916 1594 1596 2080 2090 2096 2119", "poses_and_their_eV_above_it_on_the_structures_mesh": [["Si to 1 Mo and 1 Si (×2); H to 1 Mo (×2)", 0.0], ["Si to 1 Mo and 1 Si (×2); H to 1 Mo (×2)", 0.03], ["Si to 1 Mo (×2); H to 1 Mo (×2)", 0.1]], "structure_Å": "Si1 0.00 0.00 2.20; H2 0.95 -0.30 3.32; H3 -1.19 0.70 2.77; H4 0.99 1.35 1.65; Si5 -0.47 -2.65 2.20; H6 0.58 -2.67 3.27; H7 -0.05 -4.28 1.65; H8 -1.80 -2.88 2.83; Si(s) -0.92 -1.21 0.21; Mo(s) 0.83 0.79 -0.06; Mo(s) -0.03 -3.69 -0.05"}, "run_times": ["a search for a fragment's poses with the learned potential PET-MAD (92 atoms): 414 s on 16 vCPUs (AMD EPYC).", "relaxations with a learned potential, and not DFT (92 atoms): 20 s on one shared H100.", "rev-vdW-DF2 relaxation of a slab, 6 runs (84 to 92 atoms): 23 to 553 s each on 16 vCPUs (AMD EPYC, Intel Xeon).", "rev-vdW-DF2 single point on a slab, with a search for lower electronic states, 3 runs (84 to 92 atoms): 35 to 324 s each on 16 vCPUs (AMD EPYC, Intel Xeon).", "r²SCAN+rVV10 single point on a slab, with a search for lower electronic states, 2 runs (84 to 92 atoms): 97 to 251 s each on 16 vCPUs (AMD EPYC, Intel Xeon).", "optB88-vdW single point on a slab, with a search for lower electronic states, 2 runs (84 to 92 atoms): 46 to 63 s each on 16 vCPUs (AMD EPYC, Intel Xeon).", "RPBE single point on a slab, with a search for lower electronic states, 2 runs (84 to 92 atoms): 89 to 101 s each on 16 vCPUs (Intel Xeon).", "rev-vdW-DF2 force constants of an adsorbate by finite differences in the DFT code, 2 runs (92 atoms): 235 to 248 s each on 16 vCPUs (AMD EPYC, Intel Xeon)."]}